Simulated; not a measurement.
{"formula": "La2Cu4InGa3", "space_group": "P-4m2", "property": "optical response and colour of a metal", "method": {"name": "r²SCAN", "program": "dft", "known_error": "In our tests on 21 metals, its reflectance near 633 nm missed the measured one by 4 percentage points in the median, but by 19 to 28 in copper, TiN and AuAl₂, and in an earlier test by 38 in VN."}, "notes": ["The spectrum is that of independent particles, without local fields or spin–orbit coupling. The free electrons' damping isn't calculated, but taken as 0.1 eV. The transitions between bands are smeared by 0.1 eV, and their lifetimes, which would smooth peaks and dips, are left out.", "A reflectance is a flat surface's at normal incidence, and the colour is that of its mirror reflection in daylight. They and ε are means over polarisations. The film is free-standing and has that mean ε, and the sunlight is AM1.5G. The sphere is far smaller than the wavelength, and a value for a range is a mean over photon energy.", "r²SCAN puts the filled d bands of Cu too high, so any transitions from them begin too low, in a true metal by some tenths of an eV. r²SCAN misplaces the f levels of La, so the transitions from or to them are unreliable.", "The lowest plasmon is taken as the first energy at which ε₁ rises through zero with an ε₂ under 2, or under 5 if that zero is sharp. The strongest peak of energy loss can lie far higher. Over 8 eV ε₁ often grazes zero, so the plasmon can be many eV wide, and another zero could have counted. Its energy hasn't been tested against measurement."], "structure": {"cell": {"a": 4.318, "c": 10.241}, "sites": [["La", "2g", 0, 0.5, 0.2358], ["Cu", "1a", 0, 0, 0], ["Cu", "1b", 0.5, 0.5, 0], ["Cu", "2g", 0, 0.5, 0.643], ["In", "1c", 0.5, 0.5, 0.5], ["Ga", "1d", 0, 0, 0.5], ["Ga", "2g", 0, 0.5, 0.881]], "relaxed_in": "r²SCAN", "starting_structure": "a calculated one from the Alexandria database"}, "values": {"unscreened_plasma_energy_of_free_electrons_eV": 4.81, "least_unscreened_plasma_energy_over_polarisations_eV": 4.07, "polarisation_of_plasmon_and_onset": "across c", "lowest_plasmon_eV": 12.92, "interband_onset_eV": null, "reflectance_percent": {"450 nm": 49, "550 nm": 52, "633 nm": 56, "650 nm": 57}, "permittivity_at_633_nm": {"ε1": -4.1, "ε2": 14}, "interband_ε2": {"0.5 eV": 69, "0.75 eV": 43, "1 eV": 28, "1.25 eV": 22, "1.5 eV": 18, "2 eV": 14, "3 eV": 8.1, "5 eV": 8.0}, "plasmonic_quality_−ε1/ε2_at_633_nm": 0.29, "colour_CIELAB": {"L*": 77, "a*": 2, "b*": 4, "C*": 4}, "sunlight_absorbed_by_an_opaque_piece_percent": 38, "daylight_through_a_10_nm_film_percent": 33, "width_of_hyperbolic_range_eV": 0.0, "absorption_of_a_small_sphere_in_water_um2_per_um3": {"400 to 700 nm": 23, "700 to 1350 nm": 5.8}, "mean_interband_ε2_from_800_to_2500_nm": 33}, "ground_state": {"method": "r²SCAN", "program": "dft", "energy_above_hull_meV_per_atom": 21, "magnetic_order": "none"}, "notes_on_the_results": {"notes": ["The free electrons' plasma energy is 4.81 eV (5.1 across c and 4.1 along c). The plasmon is given for light polarised across c, where the crystal conducts best. That polarisation's ε₁ first rises through zero at 3.17 eV, but with an ε₂ of 7.5 that is too damped to count as a plasmon. The lowest zero that is sharp, or has little loss, is the plasmon at 12.92 eV.", "Up to 8 eV, the mean ε₂ of the transitions between bands has a local peak of 11 at 4.0 eV. For light polarised across c, the ε₂ of the transitions between bands is already over 1 at 0.3 eV, the lowest energy that is looked at, so no onset is given. A clear window, in which it stays under 1 just above the plasmon, is looked for only where the plasmon lies under 5 eV.", "Between 0.5 and 5 eV, a small sphere of it in water absorbs with its most prominent peak at 2.95 eV, where its cross-section for each volume is 36 μm² per μm³ and ε is −2.4 + 7.3i for the polarisation that absorbs most. By 5 eV that cross-section has risen further, to 65. The sphere's plasmon needs ε₁ near −3.5 and a small ε₂.", "From 2.23 eV to 3.17 eV, ε₁ is negative for one polarisation and positive for another, and that is the widest of several such stretches. But to count as hyperbolic it has to be larger in size than ε₂ in both, and no such range is 0.05 eV wide. Within that stretch it comes nearest at 2.96 eV, where ε is −2.2 + 7.2i across c and 2.8 + 9.7i along c."]}, "run_times": {"this_property": ["r²SCAN single point with independent-particle optics (10 atoms, 294 k-points, 147-point k-mesh for the optics, 158 bands, k·p interpolation between the k-points): 2.0 min on 4 vCPUs (AMD EPYC)."]}}